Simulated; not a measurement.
{"formula": "BaGe(AsO4)2", "space_group": "C2/m", "property": "surface energy and band edges", "of": {"face": "(1 0 0)", "termination": "O, with O at 0.70 Å and As at 1.15 Å beneath it as cut"}, "method": {"name": "r²SCAN on a slab, with HSE06 for the band edges that are marked so", "program": "dft", "known_error": "In our tests on ten faces, ionisation energies were on average 0.4 eV off in HSE06 and 0.8 in r²SCAN, and up to 1.1 and 1.7 too low (MgO), and seven faces' affinities 0.3 and 0.4 eV off on average, and up to 0.9 and 1.2; the surface energy is untested."}, "notes": ["The band edges are the crystal's own, and leave out the face's states in the gap.", "The cut isn't flat, but goes round some atoms.", "The cut breaks 4.8 Ba–O (2.76 Å) and 4.8 Ge–O (1.85 Å) bonds per nm², for the two new faces together.", "The slab is bare and stoichiometric. A learned potential (PET-OMat) chose its cut and starting positions, from which r²SCAN relaxed it, with its middle held. A reconstruction may have been missed.", "The remaining notes are on the crystal's structure and ground state.", "The gap in r²SCAN is typically 20 to 30% too narrow, by our tests."], "structure": {"cell": {"a": 8.107, "b": 5.324, "c": 7.814, "beta": 94.98}, "sites": [["Ba", "2a", 0, 0, 0], ["Ge", "2c", 0, 0, 0.5], ["As", "4i", 0.3712, 0, 0.6936], ["O", "4i", 0.2284, 0, 0.5246], ["O", "4i", 0.3149, 0, 0.8929], ["O", "8j", 0.0047, 0.2426, 0.3223]], "relaxed_in": "r²SCAN", "starting_structure": "a calculated one from the Materials Project", "slab": {"atoms": 60, "thickness_A": 20.2, "surface_cell": {"a": 5.32, "b": 7.81, "gamma": 90.0}}}, "values": {"surface_energy_J_per_m2": 0.81, "ionisation_energy_eV": 9.09, "electron_affinity_eV": 5.24, "ionisation_energy_hse06_eV": 10.01, "electron_affinity_hse06_eV": 4.92, "gap_at_face_eV": 2.73, "filled_surface_states_above_valence_top_eV": 1.13, "tensile_surface_stress_averaged_over_directions_N_per_m": 0.9, "outer_atoms_move_out_from_slab_middle_A": {"O": 0.26}}, "ground_state": {"method": "r²SCAN", "program": "dft", "energy_above_hull_meV_per_atom": 0, "magnetic_order": "none"}, "run_times": {"this_property": ["The learned potential PET-OMat, first guess at the structure, which DFT may not use (12 atoms): 9 s on 4 vCPUs (AMD EPYC).", "The learned potential PET-OMat, screening and relaxations of candidate slabs, 3 runs (at most 128 atoms): from 82 s (1 face) to 7.5 min (13 faces) on 16 vCPUs, summing to 12 min.", "r²SCAN relaxation in a fixed cell (48 atoms, 8 k-points, cell with vacuum, 5 steps): 4 s on one H100 GPU.", "r²SCAN relaxation in a fixed cell, 2 runs (cell with vacuum): 16 s (36 atoms, 12 k-points, 6 steps) and 22 s (48 atoms, 8 k-points, 7 steps) on 16 vCPUs (AMD EPYC).", "r²SCAN single point, 5 runs: from 8 s (12 atoms, 80 k-points) to 52 s (48 atoms, 10 k-points, cell with vacuum) on 4 vCPUs, summing to 2.8 min.", "r²SCAN single point (36 atoms, 12 k-points, cell with vacuum): 15 s on 16 vCPUs (AMD EPYC).", "r²SCAN relaxation in a fixed cell, 3 runs (cell with vacuum): from 74 s (72 atoms, 8 k-points, 8 steps) to 1.9 min (72 atoms, 8 k-points, 7 steps) on 16 vCPUs (Intel Xeon), summing to 4.7 min.", "r²SCAN single point, 4 runs (cell with vacuum): from 19 s (48 atoms, 6 k-points) to 70 s (72 atoms, 10 k-points) on 16 vCPUs (Intel Xeon), summing to 2.9 min.", "r²SCAN single point, 2 runs (6 k-points, cell with vacuum): 57 s (36 atoms) and 61 s (48 atoms) on 4 vCPUs (Intel Xeon).", "r²SCAN single point with band energies, 3 runs (bands at 22 k-points, cell with vacuum): from 75 s (60 atoms, 12 k-points) to 2.3 min (72 atoms, 10 k-points) on 16 vCPUs (Intel Xeon), summing to 5.5 min.", "r²SCAN single point with band energies, 2 runs (12 atoms, bands at 1 k-point): 11 s (30 k-points) and 13 s (48 k-points) on 4 vCPUs (Intel Xeon).", "HSE06 single point with band energies (12 atoms, 30 k-points, bands at 3 k-points): 7 s on 16 vCPUs (Intel Xeon).", "HSE06 single point, 3 runs (6 k-points, cell with vacuum): from 31 s (36 atoms) to 3.0 min (48 atoms) on 16 vCPUs, summing to 5.5 min.", "Together these used 8.7 vCPU-hours and 4 s of an H100.", "These runs were for 3 cuts of its faces together."]}}